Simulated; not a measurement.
{"formula": "Hf2RuPdBi2", "space_group": "I-42d", "property": "point defect", "of": {"defect": "Ru vacancy"}, "method": {"name": "r²SCAN supercell at one k-point, searched from several starting structures in PBEsol, corrected for its size, and set against HSE06's band edges", "program": "VASP 6.6.1, with our DFT code for the band edges and the permittivity, and pydefect 0.10.1 for the correction"}, "notes": ["Charges from +2 to −2 were calculated, in a supercell of 60 atoms whose images lie 12.0 Å apart. There, at one mean-value k-point, away from Γ, VASP relaxed nine defect structures with PBEsol, and then, with r²SCAN, the best at each charge that the defect held. A relaxation stops, often at its first step in the second functional, once it is predicted to gain under 4 meV more in the first or 8 meV in the second, and that gain is counted. One that runs out of steps may have up to 50 meV left. The size correction (after Kumagai and Oba) uses a static permittivity of 25 to 26 by axis, from our DFT code's perturbation theory with r²SCAN. That functional gives this crystal a direct gap of only 0.34 eV, so the permittivity is a rough one, from a coarse k-mesh that avoids the points of high symmetry.", "This method can miss carriers that trap themselves on low-spin Co in its oxides, so it may miss one on Pd and Ru here, and a shallow level may in truth be deep.", "The remaining notes are on the crystal's structure and ground state.", "Without spin–orbit coupling, the gap in r²SCAN of a compound of Pb, Bi or Po can be far wider than the real one, as it is in PbTe and Bi₂Te₃."], "caution": "Some of these results are doubtful; see the notes after them.", "values": {"host_band_gap_eV": 0.55, "stable_charges": [2, 1, 0], "transition_levels": [{"charges": "+2/+1", "above_valence_band_eV": 0.54, "below_conduction_band_eV": 0.02, "kind": "shallow donor"}, {"charges": "+1/0", "above_valence_band_eV": 0.55, "below_conduction_band_eV": 0.0, "kind": "shallow donor"}], "formation_energy_with_fermi_level_at_valence_band_top_eV": {"+2": 0.27, "+1": 0.81, "0": 1.35}, "formation_energy_with_fermi_level_in_mid_gap_eV": 0.82, "growth_for_these_energies": {"favours_the_defect": "most", "chemical_potentials_from_elements_at_0_K_eV": {"Ru": -1.21}, "in_equilibrium_with": ["the phases into which the crystal would decompose, in its place", "elemental Bi", "solid Hf₈Bi₉ (structure by analogy)", "solid HfRu from the Materials Project"]}}, "structure": {"cell": {"a": 6.424, "c": 12.797}, "sites": [["Hf", "8d", 0.2403, 0.25, 0.125], ["Ru", "4a", 0, 0, 0], ["Pd", "4b", 0, 0, 0.5], ["Bi", "8d", 0.7517, 0.25, 0.125]], "relaxed_in": "r²SCAN", "starting_structure": "a calculated one from the Open Quantum Materials Database"}, "ground_state": {"method": "r²SCAN", "program": "our DFT code", "energy_above_hull_meV_per_atom": 31, "magnetic_order": "none"}, "notes_on_the_results": {"notes": ["Aligned by the mean electrostatic potential, HSE06's valence-band top lies 0.13 eV below r²SCAN's, and its conduction-band bottom 0.09 eV above r²SCAN's, whose gap is 0.33 eV with the supercell's settings. These values leave out spin–orbit coupling, which widens the ground state's gap by 0.03 eV. Unless it is said below, a deep level stays put while those edges move, so its depth changes by that edge's shift.", "The level (+2/+1) is shallow: no deeper state of its electron was found by a search that began in PBEsol, and a hydrogen-like model with a calculated band mass of 0.17 free-electron masses binds it by roughly 0.015 eV. The level (+1/0) is shallow: no deeper state of its electron was found by a search that began in PBEsol, and a hydrogen-like model with a calculated band mass of 0.17 free-electron masses binds it by under 0.01 eV.", "At a charge of +2, its 4 nearest Hf (at first 2.74 Å away) move about 0.05 Å outwards, and its 4 nearest Bi (at first 2.77 Å away) move about 0.15 Å inwards.", "These energies put the crystal 31 meV per atom above its competing phases of other formulas, so it is taken as level with them, which narrows the chemical potentials' range or fixes them."], "on_the_method": {"known_error": "This sort of defect wasn't checked systematically, but donors' levels deeper than 0.1 eV were 0.4 eV from measured ones on average, and anion vacancies' 0.6 eV; formation energies were 0.5 eV off for Schottky and Frenkel pairs, nearly all in halides, and a like calculation of neutral oxygen vacancies was 0.8 eV off."}}, "run_times": {"this_property": ["Our DFT code, r²SCAN single point (12 atoms, 32 k-points): 10 s on 4 vCPUs (AMD EPYC).", "Our DFT code, HSE06 single point with band energies (12 atoms, 75 k-points, bands at 2 k-points): 2.3 min on 16 vCPUs (AMD EPYC).", "Our DFT code, r²SCAN single point with band energies (12 atoms, 75 k-points, bands at 4 k-points): 17 s on 4 vCPUs (AMD EPYC).", "Our DFT code, r²SCAN DFPT permittivity and Born charges with their ground state (12 atoms, 32 k-points): 19 min on 4 vCPUs (AMD EPYC).", "Our DFT code, r²SCAN DFPT Γ-point phonons with their ground state (12 atoms, 32 k-points): 15 min on 16 vCPUs (AMD EPYC).", "pydefect, finite-size charge corrections, 8 runs: 2 s each on 4 vCPUs, summing to 16 s.", "Its runs, timed or not, include those on the perfect crystal, and any on an element, but not those behind its hull of competing phases."]}}